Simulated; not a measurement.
{"series": "Ni(tmeda)(C2H4)Cl* (tmeda is tetramethylethylenediamine, C6H16N2), on the clean faces of conductors", "what_changes": "the face", "about": "These values are gathered from the members' own records, and the series may have further members that aren't given here. A pair of members is compared in the methods that have both. The methods disagree on it if two put it in opposite orders, each by more than any stated margin, and it's otherwise too close to tell if one is within that margin. Signs are counted likewise. A percentage is null where the mean size is within the margin. Agreement between methods doesn't show that they're right.", "quantities": [{"quantity": "the energy of Ni(solid) + 8 CH4(g) + 2 NH3(g) + HCl(g) → Ni(tmeda)(C2H4)Cl* + 9.5 H2(g), in eV", "methods_and_checks": ["Plane-wave PAW DFT. rev-vdW-DF2 made the structures and vibrations, from starts that learned potentials proposed, and r²SCAN+rVV10, optB88-vdW and RPBE are single points on those structures. optB88-vdW is close kin to rev-vdW-DF2, so their agreement shows little, and RPBE has no dispersion, so it binds large fragments too weakly. A star marks what is adsorbed. Each fragment is alone in its cell on a clean face, where a film that grows is crowded and rough. Energies are electronic, with no zero-point energy unless they say so. Against 9 binding energies of H, O and small molecules on Ru, Rh and Ir, derived from measurements, the mean absolute error was 0.33 eV (29% of the mean size) in rev-vdW-DF2, 0.49 (43%) in r²SCAN+rVV10, 0.33 (29%) in optB88-vdW and 0.29 (25%) in RPBE. In rev-vdW-DF2, all of them were too strong. RPBE's error is mostly that of NH₃ and two alkanes, which it binds too weakly or not at all. In rev-vdW-DF2, 7 differences between them of over 0.2 eV (0.61 on average) were 25% off, and 100% had the right sign. So rev-vdW-DF2 missed our pass mark (0.2 eV and 25%, with differences under 50% off and 85% right in sign). Trends between faces are barely tested. No measured case had a halogen, a precursor or a large ligand, or was on Mo or a compound. In all 26 whole reactions that were checked against tabulated enthalpies (of metal halides, carbonyls and RuO₄), all four methods put the way from the gaseous precursor to the film too far uphill, by a mean 1.6 to 1.9 eV a molecule (47% to 57% of the mean size). Their spread doesn't show this error, and how it's shared among the steps is unknown."], "members": [{"member": "Ni(111)", "note": "In DFT 2 of its 5 starts didn't stay whole, and the lowest of those became Ni(tmeda)* + C2H4* + Cl*, so this minimum may be a high and short-lived one, whose energy is no guide to how strongly the face binds it.", "rev-vdW-DF2": 5.08, "r²SCAN+rVV10": 5.28, "optB88-vdW": 4.87, "RPBE": 9.83}, {"member": "NiAl(100)", "note": "In DFT 2 of its 5 starts didn't stay whole, and the lowest of those became Ni(tmeda)Cl* + C2H4*, so this minimum may be a high and short-lived one, whose energy is no guide to how strongly the face binds it.", "rev-vdW-DF2": 4.1, "r²SCAN+rVV10": 4.74, "optB88-vdW": 3.75, "RPBE": 7.87}, {"member": "NiAl(110)", "note": "In DFT 3 of its 4 starts didn't stay whole, and the lowest of those became Ni(C2H4)Cl* + tmeda*, so this minimum may be a high and short-lived one, whose energy is no guide to how strongly the face binds it.", "rev-vdW-DF2": 5.81, "r²SCAN+rVV10": 6.64, "optB88-vdW": 5.46, "RPBE": 9.73}, {"member": "Ni₂Al₃(10-11)", "note": "In DFT 2 of its 4 starts didn't stay whole, and the lowest of those became Ni(C2H4)Cl* + tmeda*, so this minimum may be a high and short-lived one, whose energy is no guide to how strongly the face binds it.", "rev-vdW-DF2": 4.45, "r²SCAN+rVV10": 5.22, "optB88-vdW": 4.13, "RPBE": 7.86}], "agreement": {"margin": 0.05, "all methods but RPBE": {"on_each_member's_sign": {"agree": 4, "disagree": 0}, "on_each_pair's_order": {"agree": 6, "disagree": 0}}, "all methods": {"on_each_member's_sign": {"agree": 4, "disagree": 0}, "on_each_pair's_order": {"agree": 4, "disagree": 1, "too_close_to_tell": 1}}, "r²SCAN+rVV10 against rev-vdW-DF2": {"on_each_member's_sign": {"agree": 4, "disagree": 0}, "on_each_pair's_order": {"agree": 6, "disagree": 0}, "mean_difference": 0.61, "mean_absolute_difference_as_percent_of_the_mean_size": 12.6, "mean_absolute_difference_in_changes_between_members_as_percent_of_their_mean_size": 35.1}, "optB88-vdW against rev-vdW-DF2": {"on_each_member's_sign": {"agree": 4, "disagree": 0}, "on_each_pair's_order": {"agree": 6, "disagree": 0}, "mean_difference": -0.307, "mean_absolute_difference_as_percent_of_the_mean_size": 6.3, "mean_absolute_difference_in_changes_between_members_as_percent_of_their_mean_size": 7.8}, "RPBE against rev-vdW-DF2": {"on_each_member's_sign": {"agree": 4, "disagree": 0}, "on_each_pair's_order": {"agree": 4, "disagree": 1, "too_close_to_tell": 1}, "mean_difference": 3.96, "mean_absolute_difference_as_percent_of_the_mean_size": 81.5, "mean_absolute_difference_in_changes_between_members_as_percent_of_their_mean_size": 72.4}}}]}